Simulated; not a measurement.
{"material": "YZn₁₂ on 6H-SiC(000-1)", "family": "contacts to silicon carbide", "design": {"semiconductor": "6H-SiC", "face": "(000-1)", "contact": "YZn12"}, "name": "YZn₁₂ on 6H-SiC(000-1)", "semiconductor": "6H-SiC", "semiconductor_face": "(000-1)", "contact": "YZn12", "contact_structure": "relaxed from COD 1527707", "contact_space_group": "I4/mmm", "spin": "none, so any magnetic order is left out", "terminating_element": null, "segregated_element": null, "method": "Periodic cells of alternating semiconductor and contact, each with two interfaces and its own orientation of the contact, which takes the strain. The learned potential PET-MAD chose each cell's endings and arrangement. Our DFT code then relaxed all but the semiconductor's middle in r²SCAN (PAW, 480 eV). A barrier joins r²SCAN's Fermi level to the bulk's HSE06 band edges through the electrostatic potential in that middle, with spin–orbit coupling in the valence edge. It is the named face's, and the interface energy is the mean of that face's and the opposite one's. The interface energy is against the bulk semiconductor and the strained contact, whose strain energy is the learned potential's, at the chemical potentials given, which are in the middle of any range that is left free, and against the pure element for any added atoms. That with no reservoir has each cell at the potentials that favour it least, of those that the two crystals allow. A relaxation has settled once its forces are under 0.12 eV/Å and the next step promises under 0.03 eV, or once they are under 0.35 eV/Å and two steps have gained under 0.03 eV.", "check_against_measurements": {"summary": "This method failed its comparison with measurements on such contacts. Against 8 published barriers of cleanly laid or reacted contacts on bare 6H-SiC, it was 0.39 eV off (root mean square), and 0.18 eV too high on average. Seven more, on oxygen-covered 3C-SiC, were 0.71 eV too low. Over all 15, the difference between two contacts was 0.51 eV off, which is worse than the 0.41 eV of predicting none, and had the right sign in only 12 of 23 pairs that differ by 0.2 eV or more. Most compounds, and interface energies, are unchecked. The calculated gaps are 0.11 to 0.14 eV under the measured ones in Hara's thesis (Kyoto University). So these values are this method's, and aren't known to be a real contact's.", "properties": {}}, "notes": ["on this polar face the barrier is rough, as the potential's slope in the semiconductor's middle is followed in a straight line to the face", "every interface is clean and at 0 K; the search lets the outer 3 to 4 Å of each crystal mix, which for a reactive metal can take up most or all of the contact, as that may be only 11 Å thick", "the search is short and can miss the lowest arrangement, and the barriers have no image lowering or band bending", "the k-mesh is shifted to leave out the zone's centre, so states at a band's very edge aren't sampled; a negative barrier means that the Fermi level lies in the band, and its size is rough", "VASP supplied the band edges' small steps from the k-mesh to the true extrema, and the spin–orbit shift", "the search could add or remove outer atoms, so the element that meets the contact needn't be the one that usually ends this face"], "caution": "Some of these results are doubtful; see the notes after them.", "electron_barrier_eV": 2.51, "hole_barrier_eV": 0.4, "hse06_band_gap_eV": 2.91, "interface_energy_J_per_m2": 1.9, "interface_energy_with_no_reservoir_J_per_m2": 2.1, "values_are": "means over the cells", "cells_without_a_result": 0, "barrier_standard_error_eV": 0.19, "barrier_standard_error_is": "from the 0.27 eV by which such a contact's cells usually scatter", "chemical_potentials_against_the_elements_eV": {"Si": -0.36, "C": -0.36, "Y": -1.42, "Zn": -0.12}, "cells": [{"contact_face": "(110)", "contact_strains_percent": [3.7, -0.5], "area_angstrom2": 65.6, "formula": "C72Si72Y6Zn54", "electron_barrier_eV": 2.35, "hole_barrier_eV": 0.56, "interface_energy_J_per_m2": 1.87, "rough_electron_barrier_at_the_opposite_face_eV": 1.1, "k_mesh": [6, 2, 1], "largest_force_eV_per_angstrom": 0.072, "relaxation_settled": true, "thickest_mixed_layer_angstrom": 0.0, "contact_atoms": 60, "contact_atoms_over_3.6_angstrom_from_the_semiconductors": 46, "structure_from_the_learned_potential": {"lattice_angstrom": [[4.615, 2.664, 0.0], [-6.153, 10.658, 0.0], [-1.298, 4.577, 37.599]], "species": ["Zn", "Zn", "Zn", "Zn", "Zn", "Zn", "Zn", "Zn", "Zn", "Zn", "Zn", "Zn", "Y", "Y", "Zn", "Zn", "Zn", "Zn", "Zn", "Zn", "Si", "Si", "Si", "Si", "Si", "Si", "Si", "Si", "C", "C", "C", "C", "C", "C", "C", "C", "Si", "Si", "Si", "Si", "Si", "Si", "Si", "Si", "C", "C", "C", "C", "C", "C", "C", "C", "Si", "Si", "Si", "Si", "Si", "Si", "Si", "Si", "C", "C", "C", "C", "C", "C", "C", "C", "Si", "Si", "Si", "Si", "Si", "Si", "Si", "Si", "C", "C", "C", "C", "C", "C", "C", "C", "Si", "Si", "Si", "Si", "Si", "Si", "Si", "Si", "C", "C", "C", "C", "C", "C", "C", "C", "Si", "Si", "Si", "Si", "Si", "Si", "Si", "Si", "C", "C", "C", "C", "C", "C", "C", "C", "Si", "Si", "Si", "Si", "Si", "Si", "Si", "Si", "C", "C", "C", "C", "C", "C", "C", "C", "Si", "Si", "Si", "Si", "Si", "Si", "Si", "Si", "C", "C", "C", "C", "C", "C", "C", "C", "Si", "Si", "Si", "Si", "Si", "Si", "Si", "Si", "C", "C", "C", "C", "C", "C", "C", "C", "Y", "Y", "Zn", "Zn", "Zn", "Zn", "Zn", "Zn", "Zn", "Zn", "Zn", "Zn", "Zn", "Zn", "Zn", "Zn", "Zn", "Zn", "Zn", "Zn", "Zn", "Zn", "Zn", "Zn", "Zn", "Zn", "Zn", "Zn", "Y", "Y", "Zn", "Zn", "Zn", "Zn", "Zn", "Zn", "Zn", "Zn", "Zn", "Zn"], "cartesian_positions_angstrom": [[-4.398, 9.004, -16.09], [0.986, 5.005, -16.091], [-1.281, 3.629, -16.067], [-2.108, 10.392, -16.066], [1.078, 2.49, -15.137], [-1.908, 13.005, -15.135], [0.114, 9.122, -15.117], [-1.258, 6.193, -15.115], [-2.472, 8.418, -14.523], [1.446, 6.967, -14.522], [2.775, 4.489, -14.321], [-3.948, 10.804, -14.314], [-0.133, 4.194, -13.0], [-1.039, 11.104, -13.0], [2.631, 2.261, -12.933], [0.199, 1.144, -12.933], [-2.957, 6.444, -12.899], [-0.507, 7.533, -12.897], [-2.964, 9.095, -12.225], [1.778, 6.196, -12.225], [3.07, 1.805, -10.497], [0.02, 1.758, -10.496], [1.547, 4.487, -10.391], [-4.571, 9.756, -10.393], [-0.032, 7.103, -10.383], [-3.098, 7.082, -10.382], [-1.578, 4.453, -10.333], [-1.549, 9.73, -10.331], [0.004, 3.551, -9.835], [-1.539, 11.553, -9.835], [3.088, 3.573, -9.815], [-4.593, 11.548, -9.816], [-1.557, 6.221, -9.731], [-0.008, 8.866, -9.73], [1.509, 6.24, -9.68], [-3.074, 8.848, -9.678], [3.086, 3.561, -7.911], [1.549, 0.895, -7.912], [0.004, 3.554, -7.899], [-1.537, 11.552, -7.899], [-1.545, 6.22, -7.84], [-0.002, 8.877, -7.839], [1.528, 6.225, -7.822], [-3.076, 8.871, -7.82], [1.545, 2.67, -7.288], [0.007, 0.006, -7.287], [-1.53, 2.666, -7.266], [-3.073, 10.667, -7.266], [-0.007, 5.319, -7.244], [-0.014, 10.659, -7.243], [1.535, 8.0, -7.22], [-1.535, 7.989, -7.218], [-4.622, 7.997, -5.344], [-3.075, 10.666, -5.358], [-3.077, 5.331, -5.332], [-1.537, 7.992, -5.331], [-1.53, 2.662, -5.358], [-0.001, 5.322, -5.344], [0.004, 0.003, -5.37], [1.543, 2.666, -5.37], [-1.541, 11.553, -4.725], [1.539, 0.892, -4.734], [-0.001, 8.885, -4.713], [-3.079, 8.886, -4.724], [1.541, 6.212, -4.724], [-1.536, 6.214, -4.713], [3.08, 3.551, -4.734], [0.005, 3.548, -4.725], [-1.538, 11.546, -2.831], [1.538, 0.888, -2.831], [0.0, 8.882, -2.831], [-3.077, 8.882, -2.831], [1.538, 6.217, -2.831], [-1.538, 6.217, -2.831], [3.077, 3.553, -2.831], [0.0, 3.553, -2.831], [-3.077, 12.434, -2.204], [0.0, 1.776, -2.204], [-1.538, 9.77, -2.204], [-4.615, 9.77, -2.204], [0.0, 7.105, -2.204], [-3.077, 7.105, -2.204], [1.538, 4.441, -2.204], [-1.538, 4.441, -2.204], [-3.077, 12.434, -0.317], [0.0, 1.776, -0.317], [-1.538, 9.77, -0.317], [-4.615, 9.77, -0.317], [0.0, 7.105, -0.317], [-3.077, 7.105, -0.317], [1.538, 4.441, -0.317], [-1.538, 4.441, -0.317], [-4.615, 7.993, 0.307], [-3.077, 10.658, 0.307], [-3.077, 5.329, 0.307], [-1.538, 7.993, 0.307], [-1.538, 2.664, 0.307], [0.0, 5.329, 0.307], [0.0, 0.0, 0.307], [1.538, 2.664, 0.307], [-4.615, 7.993, 2.2], [-3.077, 10.658, 2.2], [-3.077, 5.329, 2.2], [-1.538, 7.993, 2.2], [-1.538, 2.664, 2.2], [0.0, 5.329, 2.2], [0.0, 0.0, 2.2], [1.538, 2.664, 2.2], [-3.077, 12.434, 2.831], [0.0, 1.776, 2.831], [-1.538, 9.77, 2.831], [-4.615, 9.77, 2.831], [0.0, 7.105, 2.831], [-3.077, 7.105, 2.831], [1.538, 4.441, 2.831], [-1.538, 4.441, 2.831], [-3.077, 12.43, 4.732], [0.0, 1.772, 4.731], [-1.54, 9.769, 4.731], [-4.617, 9.768, 4.732], [0.0, 7.107, 4.723], [-3.077, 7.105, 4.726], [1.54, 4.437, 4.726], [-1.535, 4.437, 4.723], [-1.538, 11.543, 5.356], [1.537, 0.886, 5.357], [0.0, 8.885, 5.346], [-3.081, 8.88, 5.351], [1.537, 6.217, 5.336], [-1.536, 6.212, 5.336], [3.076, 3.545, 5.351], [0.005, 3.548, 5.346], [1.526, 6.224, 7.231], [-1.535, 6.198, 7.232], [0.005, 8.891, 7.251], [0.013, 3.547, 7.251], [3.073, 3.537, 7.258], [-3.089, 8.881, 7.257], [-1.536, 11.541, 7.266], [1.539, 0.888, 7.267], [3.068, 5.33, 7.808], [-1.538, 7.98, 7.807], [0.005, 5.321, 7.849], [-3.078, 5.331, 7.849], [-6.151, 10.652, 7.872], [-3.077, 10.657, 7.872], [-4.62, 7.995, 7.89], [1.54, 2.654, 7.89], [3.054, 5.352, 9.691], [-1.527, 7.956, 9.691], [-3.077, 10.638, 9.798], [4.602, 2.667, 9.798], [0.007, 5.292, 9.787], [1.514, 8.011, 9.788], [-4.578, 7.996, 9.858], [1.563, 2.688, 9.859], [-1.528, 6.2, 10.341], [1.532, 6.228, 10.343], [-0.025, 8.866, 10.368], [3.096, 3.597, 10.376], [-0.022, 3.531, 10.369], [-3.024, 8.869, 10.377], [-4.626, 11.537, 10.422], [-1.547, 11.533, 10.423], [-1.489, 9.066, 12.25], [-0.583, 2.162, 12.25], [-1.219, 5.748, 12.303], [1.294, 6.723, 12.304], [-1.845, 12.105, 12.38], [-4.282, 10.996, 12.382], [-4.401, 8.78, 13.725], [2.333, 2.447, 13.726], [0.831, 4.713, 13.72], [-3.188, 6.343, 13.723], [-1.739, 4.168, 14.423], [-0.335, 7.052, 14.422], [-2.706, 10.753, 14.514], [0.27, 0.261, 14.514], [-0.351, 9.625, 15.415], [2.726, 4.302, 15.41], [0.472, 2.866, 15.414], [-2.598, 8.196, 15.409], [-2.734, 5.628, 16.277], [2.774, 1.729, 16.317], [-4.796, 9.525, 16.318], [0.434, 5.466, 16.277], [-0.048, 1.097, 17.152], [-0.788, 7.758, 17.123], [-1.36, 3.42, 17.126], [-2.144, 10.056, 17.154], [1.208, 6.88, 18.452], [-4.151, 10.939, 18.476], [1.604, 3.596, 18.464], [-3.771, 7.576, 18.464], [-1.827, 12.241, 18.475], [-1.125, 5.589, 18.455], [-0.039, 1.098, 19.807], [-0.798, 7.754, 19.786], [-1.371, 3.418, 19.79], [-2.14, 10.066, 19.808], [0.45, 5.455, 20.63], [-4.854, 9.506, 20.622], [2.735, 1.687, 20.623], [-2.741, 5.64, 20.632]]}, "structure_relaxed_in_r2scan": {"lattice_angstrom": [[4.615, 2.664, 0.0], [-6.153, 10.658, 0.0], [-1.3, 4.577, 37.681]], "species": ["Zn", "Zn", "Zn", "Zn", "Zn", "Zn", "Zn", "Zn", "Zn", "Zn", "Zn", "Zn", "Y", "Y", "Zn", "Zn", "Zn", "Zn", "Zn", "Zn", "Si", "Si", "Si", "Si", "Si", "Si", "Si", "Si", "C", "C", "C", "C", "C", "C", "C", "C", "Si", "Si", "Si", "Si", "Si", "Si", "Si", "Si", "C", "C", "C", "C", "C", "C", "C", "C", "Si", "Si", "Si", "Si", "Si", "Si", "Si", "Si", "C", "C", "C", "C", "C", "C", "C", "C", "Si", "Si", "Si", "Si", "Si", "Si", "Si", "Si", "C", "C", "C", "C", "C", "C", "C", "C", "Si", "Si", "Si", "Si", "Si", "Si", "Si", "Si", "C", "C", "C", "C", "C", "C", "C", "C", "Si", "Si", "Si", "Si", "Si", "Si", "Si", "Si", "C", "C", "C", "C", "C", "C", "C", "C", "Si", "Si", "Si", "Si", "Si", "Si", "Si", "Si", "C", "C", "C", "C", "C", "C", "C", "C", "Si", "Si", "Si", "Si", "Si", "Si", "Si", "Si", "C", "C", "C", "C", "C", "C", "C", "C", "Si", "Si", "Si", "Si", "Si", "Si", "Si", "Si", "C", "C", "C", "C", "C", "C", "C", "C", "Y", "Y", "Zn", "Zn", "Zn", "Zn", "Zn", "Zn", "Zn", "Zn", "Zn", "Zn", "Zn", "Zn", "Zn", "Zn", "Zn", "Zn", "Zn", "Zn", "Zn", "Zn", "Zn", "Zn", "Zn", "Zn", "Zn", "Zn", "Y", "Y", "Zn", "Zn", "Zn", "Zn", "Zn", "Zn", "Zn", "Zn", "Zn", "Zn"], "cartesian_positions_angstrom": [[-4.404, 9.028, -16.132], [1.005, 4.989, -16.133], [-1.293, 3.645, -16.111], [-2.102, 10.375, -16.111], [1.008, 2.466, -15.175], [-1.971, 12.958, -15.174], [0.135, 9.137, -15.109], [-1.246, 6.201, -15.108], [-2.472, 8.421, -14.549], [1.445, 6.967, -14.55], [2.822, 4.447, -14.372], [-3.963, 10.875, -14.37], [-0.13, 4.182, -13.018], [-1.055, 11.115, -13.017], [2.631, 2.279, -12.927], [0.214, 1.136, -12.927], [-2.941, 6.486, -12.889], [-0.466, 7.528, -12.889], [-2.953, 9.048, -12.236], [1.746, 6.238, -12.236], [3.073, 1.807, -10.503], [0.024, 1.758, -10.503], [1.538, 4.5, -10.405], [-4.564, 9.74, -10.406], [-0.039, 7.108, -10.372], [-3.094, 7.07, -10.372], [-1.576, 4.438, -10.343], [-1.559, 9.739, -10.343], [0.007, 3.544, -9.827], [-1.542, 11.557, -9.827], [3.083, 3.579, -9.825], [-4.589, 11.539, -9.826], [-1.552, 6.206, -9.727], [-0.017, 8.875, -9.727], [1.505, 6.239, -9.666], [-3.074, 8.842, -9.666], [3.085, 3.564, -7.916], [1.553, 0.889, -7.916], [0.008, 3.55, -7.894], [-1.536, 11.555, -7.895], [-1.542, 6.213, -7.838], [-0.004, 8.881, -7.838], [1.528, 6.225, -7.812], [-3.074, 8.868, -7.812], [1.55, 2.666, -7.285], [0.008, 0.009, -7.285], [-1.529, 2.666, -7.26], [-3.071, 10.665, -7.26], [-0.006, 5.315, -7.234], [-0.015, 10.661, -7.235], [1.534, 8.001, -7.214], [-1.533, 7.986, -7.215], [-4.624, 7.997, -5.34], [-3.076, 10.666, -5.355], [-3.08, 5.332, -5.33], [-1.537, 7.99, -5.33], [-1.532, 2.661, -5.355], [-0.002, 5.319, -5.34], [0.002, 0.004, -5.369], [1.542, 2.664, -5.369], [-1.542, 11.554, -4.726], [1.537, 0.89, -4.735], [-0.002, 8.886, -4.713], [-3.079, 8.886, -4.725], [1.54, 6.213, -4.725], [-1.537, 6.214, -4.713], [3.078, 3.551, -4.735], [0.005, 3.546, -4.726], [-1.538, 11.546, -2.831], [1.538, 0.888, -2.831], [0.0, 8.882, -2.831], [-3.077, 8.882, -2.831], [1.538, 6.217, -2.831], [-1.538, 6.217, -2.831], [3.077, 3.553, -2.831], [0.0, 3.553, -2.831], [-3.077, 12.434, -2.204], [0.0, 1.776, -2.204], [-1.538, 9.77, -2.204], [-4.615, 9.77, -2.204], [0.0, 7.105, -2.204], [-3.077, 7.105, -2.204], [1.538, 4.441, -2.204], [-1.538, 4.441, -2.204], [-3.077, 12.434, -0.317], [0.0, 1.776, -0.317], [-1.538, 9.77, -0.317], [-4.615, 9.77, -0.317], [0.0, 7.105, -0.317], [-3.077, 7.105, -0.317], [1.538, 4.441, -0.317], [-1.538, 4.441, -0.317], [-4.615, 7.993, 0.307], [-3.077, 10.658, 0.307], [-3.077, 5.329, 0.307], [-1.538, 7.993, 0.307], [-1.538, 2.664, 0.307], [0.0, 5.329, 0.307], [0.0, 0.0, 0.307], [1.538, 2.664, 0.307], [-4.615, 7.993, 2.2], [-3.077, 10.658, 2.2], [-3.077, 5.329, 2.2], [-1.538, 7.993, 2.2], [-1.538, 2.664, 2.2], [0.0, 5.329, 2.2], [0.0, 0.0, 2.2], [1.538, 2.664, 2.2], [-3.077, 12.434, 2.831], [0.0, 1.776, 2.831], [-1.538, 9.77, 2.831], [-4.615, 9.77, 2.831], [0.0, 7.105, 2.831], [-3.077, 7.105, 2.831], [1.538, 4.441, 2.831], [-1.538, 4.441, 2.831], [-3.076, 12.43, 4.728], [-0.0, 1.775, 4.727], [-1.54, 9.77, 4.727], [-4.618, 9.771, 4.728], [0.001, 7.109, 4.719], [-3.076, 7.107, 4.722], [1.541, 4.44, 4.722], [-1.535, 4.439, 4.719], [-1.537, 11.543, 5.355], [1.536, 0.89, 5.354], [0.001, 8.886, 5.343], [-3.081, 8.882, 5.349], [1.539, 6.219, 5.334], [-1.535, 6.216, 5.333], [3.076, 3.548, 5.349], [0.005, 3.551, 5.343], [1.532, 6.227, 7.22], [-1.533, 6.206, 7.22], [0.01, 8.892, 7.238], [0.015, 3.555, 7.238], [3.076, 3.54, 7.247], [-3.089, 8.887, 7.247], [-1.536, 11.544, 7.256], [1.538, 0.891, 7.255], [3.077, 5.332, 7.81], [-1.536, 7.992, 7.809], [0.008, 5.331, 7.844], [-3.07, 5.335, 7.845], [-6.15, 10.653, 7.869], [-3.079, 10.663, 7.869], [-4.616, 7.994, 7.888], [1.54, 2.662, 7.889], [3.046, 5.36, 9.683], [-1.528, 7.952, 9.682], [-3.084, 10.648, 9.778], [4.603, 2.663, 9.778], [0.008, 5.314, 9.757], [1.529, 8.008, 9.757], [-4.583, 7.994, 9.837], [1.555, 2.693, 9.837], [-1.529, 6.211, 10.334], [1.537, 6.228, 10.334], [-0.008, 8.856, 10.364], [3.091, 3.587, 10.371], [-0.026, 3.559, 10.364], [-3.041, 8.876, 10.372], [-4.636, 11.547, 10.414], [-1.549, 11.527, 10.414], [-1.483, 9.078, 12.195], [-0.567, 2.164, 12.195], [-1.194, 5.67, 12.257], [1.24, 6.783, 12.259], [-1.852, 12.138, 12.34], [-4.256, 10.972, 12.339], [-4.432, 8.832, 13.758], [2.36, 2.399, 13.757], [0.8, 4.758, 13.738], [-3.166, 6.299, 13.74], [-1.764, 4.142, 14.395], [-0.368, 7.052, 14.394], [-2.648, 10.774, 14.49], [0.316, 0.305, 14.49], [-0.345, 9.628, 15.409], [2.718, 4.299, 15.395], [0.477, 2.873, 15.408], [-2.606, 8.192, 15.394], [-2.731, 5.621, 16.287], [2.797, 1.733, 16.325], [-4.787, 9.543, 16.325], [0.428, 5.474, 16.287], [-0.041, 1.095, 17.142], [-0.799, 7.754, 17.118], [-1.372, 3.417, 17.119], [-2.145, 10.068, 17.142], [1.197, 6.885, 18.47], [-4.144, 10.935, 18.5], [1.602, 3.59, 18.464], [-3.777, 7.579, 18.464], [-1.828, 12.252, 18.499], [-1.127, 5.58, 18.471], [-0.024, 1.105, 19.845], [-0.816, 7.753, 19.81], [-1.381, 3.404, 19.811], [-2.127, 10.078, 19.845], [0.448, 5.467, 20.654], [-4.88, 9.489, 20.671], [2.706, 1.681, 20.672], [-2.728, 5.64, 20.654]]}}, {"contact_face": "(100)", "contact_strains_percent": [5.6, 3.7], "area_angstrom2": 49.2, "formula": "C54Si54Y3Zn43", "electron_barrier_eV": 2.67, "hole_barrier_eV": 0.23, "interface_energy_J_per_m2": 1.94, "rough_electron_barrier_at_the_opposite_face_eV": 1.19, "k_mesh": [6, 4, 1], "largest_force_eV_per_angstrom": 0.08, "relaxation_settled": true, "thickest_mixed_layer_angstrom": 0.0, "contact_atoms": 46, "contact_atoms_over_3.6_angstrom_from_the_semiconductors": 33, "structure_from_the_learned_potential": {"lattice_angstrom": [[4.615, 2.664, 0.0], [-4.615, 7.993, 0.0], [-3.378, 1.599, 38.134]], "species": ["Y", "Zn", "Zn", "Zn", "Zn", "Zn", "Zn", "Zn", "Zn", "Zn", "Zn", "Zn", "Si", "Si", "Si", "Si", "Si", "Si", "C", "C", "C", "C", "C", "C", "Si", "Si", "Si", "Si", "Si", "Si", "C", "C", "C", "C", "C", "C", "Si", "Si", "Si", "Si", "Si", "Si", "C", "C", "C", "C", "C", "C", "Si", "Si", "Si", "Si", "Si", "Si", "C", "C", "C", "C", "C", "C", "Si", "Si", "Si", "Si", "Si", "Si", "C", "C", "C", "C", "C", "C", "Si", "Si", "Si", "Si", "Si", "Si", "C", "C", "C", "C", "C", "C", "Si", "Si", "Si", "Si", "Si", "Si", "C", "C", "C", "C", "C", "C", "Si", "Si", "Si", "Si", "Si", "Si", "C", "C", "C", "C", "C", "C", "Si", "Si", "Si", "Si", "Si", "Si", "C", "C", "C", "C", "C", "C", "Zn", "Zn", "Zn", "Zn", "Zn", "Zn", "Zn", "Zn", "Zn", "Zn", "Zn", "Zn", "Y", "Zn", "Zn", "Zn", "Zn", "Zn", "Zn", "Zn", "Zn", "Zn", "Zn", "Zn", "Zn", "Y", "Zn", "Zn", "Zn", "Zn", "Zn", "Zn", "Zn", "Zn"], "cartesian_positions_angstrom": [[3.04, 3.531, -15.095], [0.156, 8.757, -14.915], [1.505, 6.408, -14.913], [-2.903, 8.595, -14.883], [-0.158, 3.845, -14.88], [0.639, 2.139, -13.008], [-1.457, 9.182, -12.876], [1.063, 4.805, -12.869], [0.22, 7.235, -12.859], [-3.392, 7.233, -12.831], [-1.586, 4.103, -12.831], [3.176, 3.61, -12.224], [0.0, 7.106, -10.425], [-1.553, 4.436, -10.42], [-3.09, 7.097, -10.422], [1.506, 4.479, -10.382], [-1.523, 9.725, -10.383], [0.048, 1.806, -10.377], [3.078, 3.556, -9.788], [-1.541, 6.218, -9.8], [-3.071, 8.874, -9.753], [-0.005, 3.564, -9.753], [0.007, 8.872, -9.743], [1.533, 6.231, -9.742], [-1.539, 6.218, -7.892], [3.079, 3.556, -7.874], [-3.074, 8.88, -7.864], [-0.0, 3.558, -7.864], [1.536, 6.223, -7.865], [0.002, 8.879, -7.866], [3.077, 5.329, -7.253], [1.542, 2.667, -7.256], [4.613, 2.666, -7.254], [-0.004, 5.333, -7.253], [-1.538, 7.99, -7.253], [-3.072, 5.333, -7.25], [-3.073, 5.332, -5.353], [-1.536, 7.991, -5.353], [-1.538, 2.665, -5.352], [-0.001, 5.332, -5.353], [0.0, 0.001, -5.351], [1.541, 2.666, -5.352], [0.001, 8.882, -4.724], [1.54, 0.888, -4.725], [1.539, 6.218, -4.723], [-1.537, 6.217, -4.72], [3.078, 3.554, -4.722], [0.001, 3.553, -4.725], [0.0, 8.882, -2.831], [1.538, 0.888, -2.831], [1.538, 6.217, -2.831], [-1.538, 6.217, -2.831], [3.077, 3.553, -2.831], [0.0, 3.553, -2.831], [-1.538, 9.77, -2.204], [0.0, 1.776, -2.204], [0.0, 7.105, -2.204], [-3.077, 7.105, -2.204], [1.538, 4.441, -2.204], [-1.538, 4.441, -2.204], [-1.538, 9.77, -0.317], [0.0, 1.776, -0.317], [0.0, 7.105, -0.317], [-3.077, 7.105, -0.317], [1.538, 4.441, -0.317], [-1.538, 4.441, -0.317], [-3.077, 5.329, 0.307], [-1.538, 7.993, 0.307], [-1.538, 2.664, 0.307], [0.0, 5.329, 0.307], [0.0, 0.0, 0.307], [1.538, 2.664, 0.307], [-3.077, 5.329, 2.2], [-1.538, 7.993, 2.2], [-1.538, 2.664, 2.2], [0.0, 5.329, 2.2], [0.0, 0.0, 2.2], [1.538, 2.664, 2.2], [-1.538, 9.77, 2.831], [0.0, 1.776, 2.831], [0.0, 7.105, 2.831], [-3.077, 7.105, 2.831], [1.538, 4.441, 2.831], [-1.538, 4.441, 2.831], [-1.539, 9.767, 4.729], [-0.0, 1.773, 4.728], [0.0, 7.104, 4.728], [-3.077, 7.103, 4.728], [1.538, 4.438, 4.728], [-1.538, 4.439, 4.728], [-0.0, 8.88, 5.349], [1.538, 0.886, 5.347], [1.538, 6.214, 5.345], [-1.539, 6.215, 5.345], [3.076, 3.55, 5.348], [-0.001, 3.549, 5.346], [-0.002, 3.548, 7.25], [-3.075, 8.879, 7.251], [-1.54, 6.213, 7.249], [1.536, 6.213, 7.25], [0.001, 8.878, 7.255], [3.077, 3.55, 7.255], [0.004, -0.002, 7.862], [-1.541, 2.663, 7.859], [-0.003, 5.324, 7.854], [-3.076, 5.322, 7.859], [1.537, 2.661, 7.859], [-1.538, 7.988, 7.859], [0.013, 0.002, 9.782], [-0.011, 5.318, 9.77], [-1.543, 2.666, 9.783], [-3.074, 5.317, 9.782], [-1.538, 7.984, 9.781], [1.535, 2.663, 9.781], [0.003, 8.878, 10.334], [3.08, 3.551, 10.334], [1.554, 0.893, 10.366], [1.527, 6.206, 10.364], [-1.547, 6.213, 10.36], [-0.003, 3.54, 10.362], [0.088, 8.897, 12.291], [3.141, 3.61, 12.292], [1.157, 5.992, 12.316], [1.742, 1.004, 12.348], [-1.556, 6.09, 12.37], [-0.116, 3.592, 12.373], [0.121, 1.563, 14.223], [1.318, 7.553, 14.361], [-3.195, 7.309, 14.22], [2.59, 5.363, 14.358], [-1.038, 8.52, 14.457], [2.24, 2.841, 14.459], [-0.327, 5.141, 14.879], [4.296, 2.475, 16.089], [2.01, 6.488, 16.692], [1.97, 3.882, 16.832], [-0.267, 7.759, 16.827], [-0.306, 2.468, 16.695], [-2.626, 6.492, 16.699], [2.033, 1.172, 16.942], [-0.394, 5.098, 17.754], [1.378, 7.701, 18.958], [2.769, 5.344, 18.957], [-1.683, 7.491, 18.944], [1.033, 2.781, 18.943], [4.318, 2.492, 19.009], [-0.348, 5.125, 20.162], [2.0, 1.15, 20.86], [-2.631, 6.511, 21.117], [-0.285, 2.459, 21.12], [-0.291, 7.8, 21.085], [2.0, 3.839, 21.077], [2.0, 6.481, 21.3], [4.223, 2.434, 22.105]]}, "structure_relaxed_in_r2scan": {"lattice_angstrom": [[4.615, 2.664, 0.0], [-4.615, 7.993, 0.0], [-3.348, 1.615, 38.188]], "species": ["Y", "Zn", "Zn", "Zn", "Zn", "Zn", "Zn", "Zn", "Zn", "Zn", "Zn", "Zn", "Si", "Si", "Si", "Si", "Si", "Si", "C", "C", "C", "C", "C", "C", "Si", "Si", "Si", "Si", "Si", "Si", "C", "C", "C", "C", "C", "C", "Si", "Si", "Si", "Si", "Si", "Si", "C", "C", "C", "C", "C", "C", "Si", "Si", "Si", "Si", "Si", "Si", "C", "C", "C", "C", "C", "C", "Si", "Si", "Si", "Si", "Si", "Si", "C", "C", "C", "C", "C", "C", "Si", "Si", "Si", "Si", "Si", "Si", "C", "C", "C", "C", "C", "C", "Si", "Si", "Si", "Si", "Si", "Si", "C", "C", "C", "C", "C", "C", "Si", "Si", "Si", "Si", "Si", "Si", "C", "C", "C", "C", "C", "C", "Si", "Si", "Si", "Si", "Si", "Si", "C", "C", "C", "C", "C", "C", "Zn", "Zn", "Zn", "Zn", "Zn", "Zn", "Zn", "Zn", "Zn", "Zn", "Zn", "Zn", "Y", "Zn", "Zn", "Zn", "Zn", "Zn", "Zn", "Zn", "Zn", "Zn", "Zn", "Zn", "Zn", "Y", "Zn", "Zn", "Zn", "Zn", "Zn", "Zn", "Zn", "Zn"], "cartesian_positions_angstrom": [[3.036, 3.53, -15.128], [0.132, 8.764, -14.906], [1.501, 6.388, -14.906], [-2.893, 8.563, -14.888], [-0.184, 3.871, -14.887], [0.643, 2.147, -13.031], [-1.483, 9.169, -12.852], [1.046, 4.788, -12.852], [0.282, 7.268, -12.827], [-3.439, 7.278, -12.815], [-1.57, 4.039, -12.815], [3.168, 3.604, -12.236], [0.005, 7.11, -10.414], [-1.555, 4.429, -10.428], [-3.094, 7.097, -10.428], [1.493, 4.491, -10.381], [-1.519, 9.705, -10.382], [0.065, 1.815, -10.392], [3.083, 3.556, -9.823], [-1.541, 6.215, -9.813], [-3.07, 8.87, -9.752], [-0.006, 3.565, -9.752], [0.013, 8.872, -9.731], [1.535, 6.234, -9.732], [-1.538, 6.217, -7.893], [3.081, 3.556, -7.877], [-3.073, 8.878, -7.864], [-0.002, 3.559, -7.864], [1.537, 6.225, -7.856], [0.004, 8.876, -7.856], [3.078, 5.327, -7.255], [1.544, 2.668, -7.262], [4.613, 2.667, -7.257], [-0.004, 5.334, -7.25], [-1.538, 7.987, -7.25], [-3.069, 5.334, -7.244], [-3.073, 5.331, -5.348], [-1.539, 7.99, -5.349], [-1.536, 2.664, -5.351], [-0.003, 5.331, -5.35], [-0.0, 0.001, -5.352], [1.543, 2.667, -5.354], [-0.001, 8.882, -4.728], [1.538, 0.891, -4.73], [1.539, 6.216, -4.728], [-1.538, 6.218, -4.723], [3.078, 3.554, -4.726], [0.003, 3.552, -4.73], [0.0, 8.882, -2.831], [1.538, 0.888, -2.831], [1.538, 6.217, -2.831], [-1.538, 6.217, -2.831], [3.077, 3.553, -2.831], [0.0, 3.553, -2.831], [-1.538, 9.77, -2.204], [0.0, 1.776, -2.204], [0.0, 7.105, -2.204], [-3.077, 7.105, -2.204], [1.538, 4.441, -2.204], [-1.538, 4.441, -2.204], [-1.538, 9.77, -0.317], [0.0, 1.776, -0.317], [0.0, 7.105, -0.317], [-3.077, 7.105, -0.317], [1.538, 4.441, -0.317], [-1.538, 4.441, -0.317], [-3.077, 5.329, 0.307], [-1.538, 7.993, 0.307], [-1.538, 2.664, 0.307], [0.0, 5.329, 0.307], [0.0, 0.0, 0.307], [1.538, 2.664, 0.307], [-3.077, 5.329, 2.2], [-1.538, 7.993, 2.2], [-1.538, 2.664, 2.2], [0.0, 5.329, 2.2], [0.0, 0.0, 2.2], [1.538, 2.664, 2.2], [-1.538, 9.77, 2.831], [0.0, 1.776, 2.831], [0.0, 7.105, 2.831], [-3.077, 7.105, 2.831], [1.538, 4.441, 2.831], [-1.538, 4.441, 2.831], [-1.54, 9.768, 4.726], [-0.002, 1.774, 4.725], [-0.003, 7.104, 4.724], [-3.079, 7.103, 4.725], [1.537, 4.437, 4.724], [-1.54, 4.438, 4.723], [-0.002, 8.88, 5.346], [1.536, 0.886, 5.346], [1.536, 6.214, 5.342], [-1.541, 6.214, 5.343], [3.075, 3.55, 5.348], [-0.003, 3.549, 5.343], [-0.006, 3.546, 7.237], [-3.08, 8.877, 7.243], [-1.544, 6.212, 7.236], [1.534, 6.213, 7.237], [-0.003, 8.876, 7.244], [3.073, 3.548, 7.246], [-0.0, -0.004, 7.862], [-1.545, 2.661, 7.853], [-0.007, 5.322, 7.846], [-3.079, 5.322, 7.853], [1.531, 2.66, 7.855], [-1.542, 7.986, 7.856], [0.009, 0.002, 9.778], [-0.016, 5.316, 9.748], [-1.551, 2.664, 9.762], [-3.08, 5.313, 9.762], [-1.548, 7.983, 9.766], [1.527, 2.656, 9.766], [-0.004, 8.877, 10.319], [3.073, 3.545, 10.319], [1.547, 0.89, 10.368], [1.52, 6.203, 10.349], [-1.551, 6.209, 10.351], [-0.011, 3.54, 10.351], [0.099, 8.822, 12.265], [3.082, 3.662, 12.265], [1.114, 5.97, 12.27], [1.82, 1.047, 12.337], [-1.604, 6.068, 12.352], [-0.158, 3.564, 12.352], [0.136, 1.559, 14.19], [1.355, 7.571, 14.295], [-3.194, 7.324, 14.189], [2.623, 5.377, 14.293], [-1.055, 8.496, 14.426], [2.218, 2.829, 14.426], [-0.29, 5.158, 14.902], [4.286, 2.47, 16.073], [2.041, 6.503, 16.693], [2.001, 3.874, 16.814], [-0.257, 7.783, 16.812], [-0.282, 2.466, 16.7], [-2.618, 6.51, 16.701], [2.054, 1.182, 17.063], [-0.374, 5.11, 17.761], [1.382, 7.716, 18.97], [2.768, 5.33, 18.97], [-1.635, 7.416, 18.966], [0.995, 2.862, 18.966], [4.349, 2.506, 19.031], [-0.313, 5.144, 20.188], [2.008, 1.155, 20.885], [-2.614, 6.52, 21.162], [-0.27, 2.464, 21.164], [-0.28, 7.823, 21.122], [2.025, 3.834, 21.12], [2.021, 6.491, 21.33], [4.181, 2.409, 22.18]]}}], "notes_on_the_results": {"notes": ["at hole barriers under 0.48 eV the Fermi level is inside r²SCAN's own valence band, whose holes may hold the barrier up", "the search could add or remove atoms at the chemical potentials given, as if from a reservoir, and the interface energy includes what that gained; had the two crystals been their only source, with pure elements left over, the same cells would give 2.10 J/m², or less if those elements reacted in turn"]}, "run_times": ["structure search with the learned potential PET-MAD, 2 runs (154 to 204 atoms): 755 to 1,240 s each on 16 vCPUs (AMD EPYC).", "r²SCAN relaxation in our DFT code, 2 runs (154 to 204 atoms): 165 to 301 s each on 16 vCPUs (Intel Xeon).", "r²SCAN single point in our DFT code (204 atoms): 939 s on 16 vCPUs (Intel Xeon).", "r²SCAN single point in our DFT code (154 atoms): 224 s on 16 vCPUs (Intel Xeon)."]}